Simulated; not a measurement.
{"formula": "C8H6ClFO3", "space_group": "P2_1", "property": "relaxed structure and formation energy", "method": {"name": "r²SCAN+rVV10", "program": "dft", "known_error": "On molecular and organic crystals with hydrogen in our tests, none with a Hubbard U, it put 14 formation energies 0.1 eV per atom below their measured enthalpies, and made volumes 5% too small, on average. Its competing phases and elements may have used any of our builds. Put on one zero, their energies agreed within 0.13 meV per atom in nine of ten, but about one magnetic run in fifty ended in another state."}, "notes": ["The hull is built from a list of measured and predicted phases of these elements, in the same method. Most of those were relaxed by a learned potential and then loosely by DFT, which in a few left the potential's cell as it was.", "The formation energy leaves out zero-point energy, which matters with so much hydrogen.", "The cohesive energy is relative to free atoms, and not to free molecules.", "An organic compound can lie far above the hull and still keep, since its bonds change only over high barriers.", "The groups are judged by their atoms' distances, and leave out bonds to metals.", "A label such as C1 counts that element's sites, in the structure's order.", "The formation energy is relative to graphite, H₂ molecules, O₂ molecules, Cl₂ molecules and F₂ molecules.", "Our list of phases has no other structure of this formula, so none was compared.", "In a crystal of molecules, the gap in r²SCAN+rVV10 was typically 35 to 45% narrower than by G₀W₀ in our tests."], "values": {"formation_energy_eV_per_atom": -0.473, "energy_above_hull_meV_per_atom": 250, "cohesive_energy_eV_per_atom": 5.02, "band_gap_eV": 4.29, "gap_is_direct": false, "least_direct_gap_eV": 4.31, "density_g_per_cm3": 1.69, "volume_Å3_per_atom": 10.61, "magnetic_order": "none", "covalent_groups_of_non_metals_per_formula_unit": {"C8H6ClFO3": 1}, "dimensions_of_bonding": 0, "is_polar": true, "nearest_neighbours_Å": {"H–O": 0.98, "C–H": 1.08, "C–O": 1.22, "C–F": 1.34, "C–C": 1.38, "C–Cl": 1.73}, "neighbours": {"C1 and C15": "2 C at 1.39 to 1.40 Å (122° apart) and 1 Cl at 1.73 to 1.74 Å", "C2, C7, C8, C10, C11 and C14": "1 H at 1.08 Å and 2 C at 1.38 to 1.39 Å (C–C–C 118 to 122°)", "C3 and C16": "1 H at 1.09 to 1.10 Å, 1 O at 1.41 to 1.42 Å and 2 C at 1.51 to 1.52 Å", "C4 and C13": "3 C at 1.39 to 1.52 Å", "C5 and C12": "1 F at 1.34 to 1.35 Å and 2 C at 1.38 Å", "C6 and C9": "2 O at 1.22 to 1.31 Å (123 to 125° apart) and 1 C at 1.52 Å", "H1, H2, H3, H4, H9, H10, H11 and H12": "1 C at 1.08 to 1.10 Å", "H5 and H7": "1 O at 1.00 Å, facing 1 O at 1.53 to 1.69 Å (O–H···O 158 to 169°)", "H6 and H8": "1 O at 0.98 Å, facing 1 O at 1.76 to 1.78 Å (O–H···O 158 to 162°)", "O1 and O6": "1 C at 1.22 Å", "O2, O3, O4 and O5": "1 H at 0.98 to 1.00 Å and 1 C at 1.31 to 1.42 Å", "Cl1 and Cl2": "1 C at 1.73 to 1.74 Å", "F1 and F2": "1 C at 1.34 to 1.35 Å"}, "lowest_mixture_of_other_formulas": [{"formula": "C", "share_of_atoms": 0.395}, {"formula": "(H3O)Cl", "space_group": "R3m", "share_of_atoms": 0.263, "formation_energy_eV_per_atom": -0.969, "structure_is_from": "the Materials Project"}, {"formula": "(H3O)F", "space_group": "Pnma", "share_of_atoms": 0.263, "formation_energy_eV_per_atom": -1.363, "structure_is_from": "the Materials Project"}, {"formula": "CO2", "space_group": "Pa-3", "share_of_atoms": 0.079, "formation_energy_eV_per_atom": -1.384, "structure_is_from": "the Materials Project"}], "energy_above_that_mixture_meV_per_atom": 250}, "structure": {"cell": {"a": 7.849, "b": 7.746, "c": 13.898, "beta": 107.43}, "sites": [["C", "2a", 0.0687, 0, 0.3174], ["C", "2a", 0.0683, 0.1216, 0.3908], ["C", "2a", 0.0744, 0.9224, 0.1389], ["C", "2a", 0.0947, 0.0468, 0.2259], ["C", "2a", 0.0958, 0.2924, 0.3705], ["C", "2a", 0.1093, 0.4531, 0.9352], ["C", "2a", 0.1259, 0.2204, 0.2106], ["C", "2a", 0.1282, 0.3449, 0.2825], ["C", "2a", 0.3507, 0.0531, 0.9165], ["C", "2a", 0.4034, 0.6472, 0.7215], ["C", "2a", 0.4015, 0.7832, 0.7862], ["C", "2a", 0.4055, 0.6866, 0.6249], ["C", "2a", 0.4021, 0.9547, 0.7557], ["C", "2a", 0.4051, 0.854, 0.5903], ["C", "2a", 0.4047, 0.9868, 0.6571], ["C", "2a", 0.41, 0.1048, 0.8262], ["H", "2a", 0.0457, 0.0851, 0.4611], ["H", "2a", 0.0793, 0.7886, 0.1651], ["H", "2a", 0.1478, 0.2583, 0.1402], ["H", "2a", 0.1511, 0.4798, 0.2703], ["H", "2a", 0.1544, 0.002, 0.9626], ["H", "2a", 0.3016, 0.8756, 0.1114], ["H", "2a", 0.3552, 0.4654, 0.9437], ["H", "2a", 0.3309, 0.5954, 0.1008], ["H", "2a", 0.3193, 0.2058, 0.7863], ["H", "2a", 0.4011, 0.7539, 0.8625], ["H", "2a", 0.4033, 0.5139, 0.745], ["H", "2a", 0.4073, 0.8793, 0.5142], ["O", "2a", 0.1313, 0.5008, 0.0219], ["O", "2a", 0.1779, 0.0375, 0.8983], ["O", "2a", 0.1994, 0.9533, 0.0866], ["O", "2a", 0.2384, 0.4284, 0.8949], ["O", "2a", 0.4171, 0.6789, 0.1412], ["O", "2a", 0.4566, 0.0281, 1], ["Cl", "2a", 0.0346, 0.7855, 0.3436], ["Cl", "2a", 0.411, 0.1971, 0.6164], ["F", "2a", 0.0897, 0.4119, 0.4397], ["F", "2a", 0.4096, 0.5576, 0.561]], "relaxed_in": "r²SCAN+rVV10", "before_relaxation": {"source": "a measured one from the Crystallography Open Database", "space_group": "P2_1", "cell": {"a": 7.858, "b": 7.831, "c": 14.104, "beta": 105.48}, "sites": [["C", "2a", 0.0669, 0, 0.3161], ["C", "2a", 0.0692, 0.1202, 0.3887], ["C", "2a", 0.0693, 0.9211, 0.1403], ["C", "2a", 0.0896, 0.0466, 0.2254], ["C", "2a", 0.0949, 0.2883, 0.3678], ["C", "2a", 0.107, 0.4518, 0.9333], ["C", "2a", 0.1169, 0.2182, 0.2091], ["C", "2a", 0.1217, 0.3403, 0.2795], ["C", "2a", 0.3574, 0.045, 0.9165], ["C", "2a", 0.4062, 0.6455, 0.722], ["C", "2a", 0.4059, 0.7798, 0.7863], ["C", "2a", 0.4075, 0.6854, 0.6276], ["C", "2a", 0.4068, 0.9491, 0.7565], ["C", "2a", 0.4083, 0.8502, 0.5936], ["C", "2a", 0.4083, 0.981, 0.6606], ["C", "2a", 0.415, 0.0978, 0.8273], ["H", "2a", 0.0536, 0.0876, 0.4507], ["H", "2a", 0.0767, 0.801, 0.1651], ["H", "2a", 0.1328, 0.252, 0.1473], ["H", "2a", 0.1429, 0.4569, 0.2678], ["H", "2a", 0.167, 0.0075, 0.966], ["H", "2a", 0.272, 0.8845, 0.114], ["H", "2a", 0.317, 0.4565, 0.929], ["H", "2a", 0.331, 0.5905, 0.111], ["H", "2a", 0.3334, 0.1893, 0.7923], ["H", "2a", 0.405, 0.7555, 0.8522], ["H", "2a", 0.4056, 0.5301, 0.7427], ["H", "2a", 0.4088, 0.8736, 0.5276], ["O", "2a", 0.1248, 0.4928, 0.0182], ["O", "2a", 0.1837, 0.0369, 0.9013], ["O", "2a", 0.1989, 0.9501, 0.0887], ["O", "2a", 0.2384, 0.4311, 0.8925], ["O", "2a", 0.4114, 0.6666, 0.1421], ["O", "2a", 0.4578, 0.0119, 0.9955], ["Cl", "2a", 0.0343, 0.788, 0.3432], ["Cl", "2a", 0.413, 0.1896, 0.619], ["F", "2a", 0.0923, 0.4073, 0.4373], ["F", "2a", 0.4092, 0.5566, 0.5633]]}}, "measured": ["Measured at 100 K: a = 7.858 Å, b = 7.831 Å, c = 14.104 Å and β = 105.48° (Hylton et al., Journal of the American Chemical Society, 2015; COD 4124301). The relaxed volume is 3.6% smaller. In the measured cell, the relaxed fractional coordinates put every atom but H within 0.12 Å of its measured place, and every H within 0.32 Å. A measured place of H is often rough, above all where it was found with X-rays, which hardly see H and put it too near the atom that it is bonded to."], "notes_on_the_results": {"notes": ["DFT reaches this structure both by itself and after a learned potential has taken the relaxation's first steps. No distortion of lower symmetry was looked for, except any that an order of spins or orbitals brings, so the crystal may be unstable against one.", "The strongest bonds, judged by their lengths, form separate C₈H₆O₃ClF groups, and the shortest contact between those is H–O at 1.53 Å. Between atoms other than H it is O–O at 2.52 Å.", "No moments survive from a start with parallel spins.", "The band gap is indirect, from the zone-boundary point k = (0, 0.5, 0.5) to the zone-boundary point k = (0, 0, 0.5). The least direct gap lies at a point near k = (0.03, 0.39, 0.41). Here k is in the reciprocal axes of the conventional cell."]}, "run_times": {"relaxation_and_ground_state": ["The learned potential PET-MAD, first guess at the structure, which DFT may not use (76 atoms): 67 s on 4 vCPUs (AMD EPYC).", "r²SCAN+rVV10 single point, 2 runs (76 atoms, 12 k-points, spin-polarised): 52 to 54 s each on 16 vCPUs (Intel Xeon).", "r²SCAN+rVV10 relaxation, 5 runs (76 atoms): from 12 s (12 k-points, 2 steps) to 92 s (12 k-points, 14 steps) on 16 vCPUs, summing to 4.1 min.", "r²SCAN+rVV10 single point with band energies, 3 runs (76 atoms, 12 k-points): from 20 s (bands at 15 k-points) to 62 s (bands at 60 k-points) on 16 vCPUs (Intel Xeon), summing to 2.1 min.", "Together these used 2.2 vCPU-hours."]}}